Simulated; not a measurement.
{"formula": "DyNi2Ge2", "space_group": "I4/mmm", "property": "plasma frequency and Fermi velocity", "method": {"name": "r²SCAN", "program": "Our DFT code and BoltzTraP2 26.3.1", "known_error": "In our tests on 28 metals, its plasma frequencies missed the measured ones by 13% in the median and were mostly too high, most of all in the magnets Fe and FeSn, at 1.7 and 2.6 times the measured."}, "notes": ["BoltzTraP2 interpolated the bands from 264 irreducible k-points. The sums over the Fermi surface are at 300 K, without spin–orbit coupling. The plasma frequency is Drude's, unscreened. All electrons are taken to have one mean free path λ, which isn't calculated. Correlations that make electrons heavier are left out.", "The remaining notes are on the crystal's structure and ground state.", "Dy is calculated as trivalent, with its 4f electrons held in the core, so their moment and levels are left out. Its PAW file is pslibrary's, regenerated with an added f projector that was set by agreement with VASP."], "values": {"plasma_frequency_eV": 4.94, "rms_fermi_velocity_1e5_m_per_s": 4.95, "resistivity_times_mean_free_path_1e-16_ohm_m2": 11.1, "lowest_plasma_frequency_eV": 4.44, "highest_plasma_frequency_eV": 5.8, "resistivity_times_mean_free_path_along_best_axis_1e-16_ohm_m2": 9.04, "resistivity_times_mean_free_path_along_worst_axis_1e-16_ohm_m2": 12.5}, "structure": {"cell": {"a": 4.035, "c": 9.709}, "sites": [["Dy", "2a", 0, 0, 0], ["Ni", "4d", 0, 0.5, 0.25], ["Ge", "4e", 0, 0, 0.3707]], "relaxed_in": "r²SCAN", "starting_structure": "a calculated one from the Materials Project"}, "ground_state": {"method": "r²SCAN", "program": "our DFT code", "energy_above_hull_meV_per_atom": 0, "magnetic_order_without_4f_moments": "none"}, "repeats": [{"of": "a sum over the Fermi surface", "report": ["Fermi surface at 300 K, on the structure that our DFT code relaxed, by BoltzTraP2 on VASP's bands in r²SCAN without spin–orbit coupling.", "The plasma frequency is 4.44 eV in the ab plane and 5.80 along c, with a root mean square of 4.93. The root-mean-square velocity is 4.94 × 10⁵ m/s. On its own k-mesh and at 300 K, this sum has 0.60 states per eV and atom at the Fermi level.", "With one mean free path for all electrons, the resistivity times that path is 12.5 × 10⁻¹⁶ Ω m² in the ab plane and 9.04 along c, with a harmonic mean of 11.1.", "Each run chooses its own uniform k-mesh, which here has 3,087 points, so part of any difference from another run may be the mesh's.", "The f projector that our DFT code uses for Dy was set by agreement with VASP, so the two codes aren't wholly independent here."], "run_times": {"this_calculation": ["BoltzTraP2, band interpolation and Boltzmann transport, 2 runs (5 atoms, 4 bands): 7 s (100 irreducible k-points) and 8 s (264 irreducible k-points) on 4 vCPUs (Intel Xeon)."]}}], "notes_on_the_results": {"notes": ["The plasma frequency is 4.44 eV in the ab plane and 5.80 along c, with a root mean square of 4.94. On their own k-mesh, these sums have 0.60 states per eV and atom at the Fermi level.", "The resistivity times λ is 12.5 × 10⁻¹⁶ Ω m² in the ab plane and 9.04 along c, with a harmonic mean of 11.1."]}, "run_times": {"this_property": ["Our DFT code, r²SCAN single point with band energies, 3 runs (5 atoms, 576 k-points): from 10 s (bands at 100 k-points) to 17 s (bands at 320 k-points) on 4 vCPUs (AMD EPYC), summing to 41 s.", "BoltzTraP2, band interpolation and Boltzmann transport, 2 runs (5 atoms, 4 bands): 11 s (100 irreducible k-points) and 12 s (264 irreducible k-points) on 4 vCPUs (AMD EPYC).", "Together these used 4.3 vCPU-minutes."]}}